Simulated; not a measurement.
{"formula": "CaY2Ag3", "space_group": "P4/mmm", "property": "electric field gradients and quadrupole couplings", "method": {"name": "r²SCAN", "program": "dft", "known_error": "In our tests on 74 crystals, 83 quadrupole couplings of various elements lay typically 10% from the measured ones, and within 25% four times in five, though small ones can be far off."}, "notes": ["The gradients are for atoms at rest. Vzz is the tensor's principal value of largest size. A coupling is the size of eQVzz/h, for the isotope's tabulated quadrupole moment Q (Stone, IAEA, INDC(NDS)-0833, 2021). A site's number counts its element's sites in the structure's order."], "caution": "Some of these results are doubtful; see the notes after them.", "values": {"sites": {"Ca": {"Vzz_1e21_V_per_m2": -0.79, "asymmetry": 0.0, "Vzz_axis": "along c", "isotope": "43Ca", "quadrupole_coupling_size_MHz": 0.783, "highest_NQR_line_MHz": 0.168}, "Y": {"Vzz_1e21_V_per_m2": null}, "Ag1": {"Vzz_1e21_V_per_m2": -1.68, "asymmetry": 0.0}, "Ag2": {"Vzz_1e21_V_per_m2": null}}}, "structure": {"cell": {"a": 3.631, "c": 11.033}, "sites": [["Ca", "1a", 0, 0, 0], ["Y", "2g", 0, 0, 0.3342], ["Ag", "1d", 0.5, 0.5, 0.5], ["Ag", "2h", 0.5, 0.5, 0.18]], "relaxed_in": "r²SCAN", "starting_structure": "a calculated one from the Alexandria database"}, "ground_state": {"method": "r²SCAN", "program": "dft", "energy_above_hull_meV_per_atom": 11, "magnetic_order": "none"}, "notes_on_the_results": {"notes": ["In 10²¹ V/m², Vzz comes out as +0.11 (asymmetry 0.00) at Y and +0.32 (asymmetry 0.00) at Ag2. That isn't given as a value, since it changes much with the k-points.", "At Ca, a coarser mesh of k-points changes the gradient by 6%.", "At Ag1, a coarser mesh of k-points may change the gradient by up to a quarter, or by 0.04 × 10²¹ V/m² where it is small."]}, "run_times": {"this_property": ["r²SCAN single point with electric field gradients (6 atoms, 2,560 k-points): 10 s on 16 vCPUs (AMD EPYC).", "r²SCAN single point with electric field gradients (6 atoms, 1,296 k-points): 24 s on 4 vCPUs (AMD EPYC).", "Together these used 4.3 vCPU-minutes."]}}